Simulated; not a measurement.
{"formula": "La2Pd9Ag", "space_group": "P4/mmm", "property": "relaxed structure and formation energy", "method": {"name": "r²SCAN", "program": "dft", "known_error": "On alloys and other crystals with few anions or none in our tests, it missed measured formation enthalpies by 0.05 eV per atom and volumes by 1.5% on average. Its competing phases and elements may have used any of our builds. Put on one zero, their energies agreed within 0.13 meV per atom in nine of ten, but about one magnetic run in fifty ended in another state."}, "notes": ["A learned potential took the relaxation's first steps, and DFT finished it. No distortion of lower symmetry was looked for, except any that an order of spins or orbitals brings, so the crystal may be unstable against one.", "The hull is built from a list of measured and predicted phases of these elements, in the same method. Most of those were relaxed by a learned potential and then loosely by DFT, which in a few left the potential's cell as it was.", "In our tests the cohesive energies of 22 transition metals missed by 0.4 eV per atom on average, and a compound carries its elements' errors in proportion.", "The states at the Fermi level are averaged over about 0.1 eV.", "A label such as Pd1 counts that element's sites, in the structure's order.", "The formation energy is relative to double hcp La, fcc Pd (ferromagnetic in r²SCAN, unlike the real metal; the moments lower that metal by about 10 meV per Pd atom) and fcc Ag.", "Our list of phases has no other structure of this formula, so none was compared."], "values": {"formation_energy_eV_per_atom": -0.533, "energy_above_hull_meV_per_atom": 53, "cohesive_energy_eV_per_atom": 4.5, "band_gap_eV": 0.0, "states_at_fermi_level_per_eV_per_atom": 0.66, "unenhanced_sommerfeld_coefficient_mJ_per_K2_per_mol_of_atoms": 1.57, "density_g_per_cm3": 10.58, "volume_Å3_per_atom": 17.57, "magnetic_order": "none", "dimensions_of_bonding": 3, "is_polar": false, "nearest_neighbours_Å": {"Pd–Ag": 2.8, "Pd–Pd": 2.8, "La–Pd": 2.92}, "neighbours": {"La": "12 Pd (4 at 2.92, 4 at 2.95 and 4 at 3.00 Å) [cuboctahedron]", "Pd1": "8 Pd at 2.80 Å and 4 Ag at 2.95 Å [cuboctahedron]", "Pd2": "8 Pd (4 at 2.94 and 4 at 2.95 Å) and 4 La at 3.00 Å [cuboctahedron]", "Pd3": "8 Pd (4 at 2.94 and 4 at 2.97 Å) and 4 La at 2.95 Å [cuboctahedron]", "Pd4": "8 Pd (2 at 2.80, 4 at 2.95 and 2 at 2.97 Å), 2 Ag at 2.80 Å and 2 La at 2.92 Å [cuboctahedron]", "Ag": "12 Pd (8 at 2.80 and 4 at 2.95 Å) [cuboctahedron]"}, "shortest_distances_of_other_pairs_Å": {"La–Ag": 3.91}, "lowest_mixture_of_other_formulas": [{"formula": "LaPd5", "space_group": "P6/mmm", "share_of_atoms": 0.667, "formation_energy_eV_per_atom": -0.594, "structure_is_from": "the Materials Project"}, {"formula": "LaPd3", "space_group": "Pm-3m", "share_of_atoms": 0.222, "formation_energy_eV_per_atom": -0.82, "structure_is_from": "the Materials Project"}, {"formula": "PdAg3", "space_group": "P4/mmm", "share_of_atoms": 0.111, "formation_energy_eV_per_atom": -0.075, "structure_is_by_analogy": true}], "energy_above_that_mixture_meV_per_atom": 53}, "structure": {"cell": {"a": 4.168, "c": 12.135}, "sites": [["La", "2g", 0, 0, 0.3223], ["Pd", "1c", 0.5, 0.5, 0], ["Pd", "2e", 0, 0.5, 0.5], ["Pd", "2h", 0.5, 0.5, 0.3288], ["Pd", "4i", 0, 0.5, 0.1543], ["Ag", "1a", 0, 0, 0]], "relaxed_in": "r²SCAN", "before_relaxation": {"source": "a calculated one from the Alexandria database", "space_group": "P4/mmm", "cell": {"a": 4.201, "c": 12.23}, "sites": [["La", "2g", 0, 0, 0.3235], ["Pd", "1c", 0.5, 0.5, 0], ["Pd", "2e", 0, 0.5, 0.5], ["Pd", "2h", 0.5, 0.5, 0.3286], ["Pd", "4i", 0, 0.5, 0.1553], ["Ag", "1a", 0, 0, 0]]}}, "notes_on_the_results": {"notes": ["No lower state came from starting with parallel or opposed spins."]}, "run_times": {"relaxation_and_ground_state": ["The learned potential PET-MAD, first guess at the structure, which DFT may not use (12 atoms): 10 s on 4 vCPUs (AMD EPYC).", "r²SCAN single point, 6 runs (12 atoms): from 29 s (50 k-points, spin-polarised) to 76 s (432 k-points) on 4 vCPUs (Intel Xeon), summing to 5.3 min.", "r²SCAN single point, 3 runs (24 atoms, 72 k-points, spin-polarised, light settings): 15 to 36 s each on 16 vCPUs, summing to 76 s.", "r²SCAN relaxation (12 atoms, 243 k-points, 4 steps): 17 s on 16 vCPUs (Intel Xeon).", "r²SCAN single point with band energies (12 atoms, 200 k-points, bands at 121 k-points): 12 s on 16 vCPUs (Intel Xeon).", "Together these used 50 vCPU-minutes."]}}